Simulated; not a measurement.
{"formula": "In3BiSe", "space_group": "P2_1/m", "property": "electric field gradients and quadrupole couplings", "method": {"name": "r²SCAN+rVV10", "program": "dft", "known_error": "These runs use's own PAW data, which differ from the ground state's."}, "notes": ["Spin–orbit coupling is left out, which can move the gradients at and beside In and Bi. In our tests it moved some heavy elements' by next to nothing, and Bi's in Bi₂Se₃ by over half."], "caution": "Some of these results are doubtful; see the notes after them.", "values": {"sites": {"In1": {"Vzz_1e21_V_per_m2": -14.7, "asymmetry": 0.05, "isotope": "115In", "quadrupole_coupling_size_MHz": 274, "highest_NQR_line_MHz": 45.6}, "In2": {"Vzz_1e21_V_per_m2": -8.37, "asymmetry": 0.05, "isotope": "115In", "quadrupole_coupling_size_MHz": 156, "highest_NQR_line_MHz": 26.0}, "In3": {"Vzz_1e21_V_per_m2": 13.2, "asymmetry": 0.84, "isotope": "115In", "quadrupole_coupling_size_MHz": 246, "highest_NQR_line_MHz": 38.5}, "Bi": {"Vzz_1e21_V_per_m2": 25.5, "asymmetry": 0.11, "Vzz_axis": "along c", "isotope": "209Bi", "quadrupole_coupling_size_MHz": 260, "highest_NQR_line_MHz": 43.4}, "Se": {"Vzz_1e21_V_per_m2": 12.9, "asymmetry": 0.95}}}, "structure": {"cell": {"a": 6.88, "b": 4.4, "c": 10.348, "beta": 107}, "sites": [["In", "2e", 0.0309, 0.25, 0.1896], ["In", "2e", 0.3118, 0.25, 0.5364], ["In", "2e", 0.6664, 0.25, 0.9767], ["Bi", "2e", 0.4709, 0.25, 0.2182], ["Se", "2e", 0.9736, 0.25, 0.6491]], "relaxed_in": "r²SCAN+rVV10", "starting_structure": "a calculated one from the Alexandria database"}, "ground_state": {"method": "r²SCAN+rVV10", "program": "dft", "energy_above_hull_meV_per_atom": 61, "magnetic_order": "none"}, "notes_on_the_results": {"notes": ["The gradients are for atoms at rest. Vzz is the tensor's principal value of largest size. A coupling is the size of eQVzz/h, for the isotope's tabulated quadrupole moment Q (Stone, IAEA, INDC(NDS)-0833, 2021, and for Bi arXiv:2503.19488). A site's number counts its element's sites in the structure's order.", "By Löwdin's projections in the DFT code, Bi's p orbital along the axis of Vzz holds 1.01 electrons, and the two across it 1.11 each on average. These counts move charge from anions to cations, so they compare only between sites with like neighbours, and to about 0.03 electron. In our tests an imbalance of under 0.2 electron followed the gradient poorly.", "At In1, In2, In3 and Se, a coarser mesh of k-points may change the gradient by up to a quarter, or by 0.04 × 10²¹ V/m² where it is small.", "Where the asymmetry is near 1, Vzz's sign and axis say little.", "The remaining notes are on the crystal's structure and ground state.", "The ground state's bands, in r²SCAN+rVV10, touch or overlap only slightly, and that functional can close a real gap."]}, "run_times": {"this_property": ["r²SCAN+rVV10 single point with electric field gradients (10 atoms, 1,344 k-points): 76 s on 16 vCPUs (Intel Xeon).", "r²SCAN+rVV10 single point with electric field gradients on a coarser k-mesh as a check (10 atoms, 600 k-points): 1.7 min on 4 vCPUs (Intel Xeon).", "r²SCAN+rVV10 single point (10 atoms, 140 k-points): 16 s on 16 vCPUs (AMD EPYC).", "Together these used 31 vCPU-minutes."]}}